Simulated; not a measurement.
{"formula": "Y2FeNiC", "space_group": "P4/mmm", "property": "altermagnetism and spin splitting", "method": {"name": "r²SCAN", "program": "dft", "known_error": "Its classing of a given order agreed with a second analysis for all 137 antiferromagnets in our tests, so it is as sure as the calculated order and structure."}, "notes": ["In the calculated order, spins are opposed in all of the Fe–Fe pairs at 3.66 Å and in none at 4.91 Å. The real crystal's pattern can be another.", "The remaining notes are on the crystal's structure and ground state.", "r²SCAN puts the magnetic metals Cr, Fe and Co too low in energy beside many of their compounds, so one that has been made can seem unstable, most of all where that element is among its competing phases.", "r²SCAN can give a metal moments that are too large, or that the real one lacks, and can choose the wrong order."], "structure": {"cell": {"a": 4.91, "c": 3.657}, "sites": [["Y", "2e", 0, 0.5, 0.5], ["Fe", "1a", 0, 0, 0], ["Ni", "1c", 0.5, 0.5, 0], ["C", "1b", 0, 0, 0.5]], "relaxed_in": "r²SCAN", "starting_structure": "a calculated one from the Alexandria database"}, "values": {"is_altermagnet": false, "largest_spin_moment_within_a_sphere_μB": 1.89}, "ground_state": {"method": "r²SCAN", "program": "dft", "energy_above_hull_meV_per_atom": 107, "magnetic_order": "antiferromagnetic"}, "notes_on_the_results": {"notes": ["It isn't an altermagnet, since a translation takes one spin's atoms to the other's, which makes the two spins' bands the same at every k-point. None of the orders that were searched is one."]}}